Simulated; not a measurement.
{"formula": "KTl2IrCl8", "space_group": "P2/m", "property": "relaxed structure and formation energy", "method": {"name": "r²SCAN+rVV10", "program": "our DFT code"}, "notes": ["A learned potential took the relaxation's first steps, and DFT finished it. No distortion of lower symmetry was looked for, except any that an order of spins or orbitals brings, so the crystal may be unstable against one.", "The values with spin–orbit coupling rest on a further run, with no atom moved. All the others leave it out. In our tests on six compounds, our DFT code and VASP differed by 0.01 eV per atom on average in the coupling's effect on the formation energy.", "The hull is built from a list of measured and predicted phases of these elements, in the same method. Most of those were relaxed by a learned potential and then loosely by DFT, which in a few left the potential's cell as it was.", "In our tests the cohesive energies of 22 transition metals missed by 0.4 eV per atom on average, and a compound carries its elements' errors in proportion.", "Without spin–orbit coupling, which lowers free atoms of Tl, Pb, Bi and Po, the cohesive energy is too high.", "The states at the Fermi level are averaged over about 0.1 eV.", "A label such as Cl1 counts that element's sites, in the structure's order.", "The formation energy is relative to bcc K, hcp Tl, fcc Ir and Cl₂ molecules.", "Our list of phases has no other structure of this formula, so none was compared."], "caution": "Some of these results are doubtful; see the notes after them.", "values": {"formation_energy_eV_per_atom": -1.111, "energy_above_hull_meV_per_atom": 97, "cohesive_energy_eV_per_atom": 3.09, "band_gap_eV": 0.0, "states_at_fermi_level_per_eV_per_atom": 0.44, "unenhanced_sommerfeld_coefficient_mJ_per_K2_per_mol_of_atoms": 1.04, "density_g_per_cm3": 4.74, "volume_Å3_per_atom": 26.95, "magnetic_order": "none", "formation_energy_with_spin_orbit_eV_per_atom": -1.094, "band_gap_with_spin_orbit_eV": 0.0, "states_at_fermi_level_with_spin_orbit_per_eV_per_atom": 0.36, "dimensions_of_bonding": 3, "is_polar": false, "nearest_neighbours_Å": {"Ir–Cl": 2.3, "Tl–Cl": 2.82, "K–Cl": 3.18}, "neighbours": {"K": "8 Cl (2 at 3.18, 4 at 3.19 and 2 at 3.68 Å)", "Tl": "6 Cl (2 at 2.82, 2 at 2.95 and 2 at 2.98 Å)", "Ir": "6 Cl (2 at 2.30 and 4 at 2.34 Å) [IrCl₆ octahedron]", "Cl1": "2 Tl at 2.82 Å (103° apart) and 2 K at 3.18 and 3.68 Å", "Cl2": "1 Ir at 2.30 Å and 2 Tl at 2.98 Å", "Cl3": "1 Ir at 2.34 Å, 1 Tl at 2.95 Å and 1 K at 3.19 Å"}, "lowest_mixture_of_other_formulas": [{"formula": "Tl2IrCl6", "space_group": "Fm-3m", "share_of_atoms": 0.5, "formation_energy_eV_per_atom": -1.014, "structure_is_from": "Alexandria"}, {"formula": "K3TlCl6", "space_group": "P2_1/c", "share_of_atoms": 0.278, "formation_energy_eV_per_atom": -1.805, "structure_is_by_analogy": true}, {"formula": "TlIrCl6", "space_group": "C2", "share_of_atoms": 0.222, "formation_energy_eV_per_atom": -0.9, "structure_is_by_analogy": true}], "energy_above_that_mixture_meV_per_atom": 97}, "structure": {"cell": {"a": 5.709, "b": 8.805, "c": 7.008, "beta": 113.35}, "sites": [["K", "1a", 0, 0, 0], ["Tl", "2k", 0, 0.2503, 0.5], ["Ir", "1b", 0, 0.5, 0], ["Cl", "2m", 0.3042, 0, 0.7053], ["Cl", "2n", 0.2379, 0.5, 0.8007], ["Cl", "4o", 0.2583, 0.3109, 0.217]], "relaxed_in": "r²SCAN+rVV10", "before_relaxation": {"source": "a calculated one from the Alexandria database", "space_group": "P2/m", "cell": {"a": 6.135, "b": 8.863, "c": 7.287, "beta": 111.03}, "sites": [["K", "1a", 0, 0, 0], ["Tl", "2k", 0, 0.2508, 0.5], ["Ir", "1b", 0, 0.5, 0], ["Cl", "2m", 0.2756, 0, 0.7022], ["Cl", "2n", 0.2325, 0.5, 0.8094], ["Cl", "4o", 0.2343, 0.3129, 0.2072]]}}, "notes_on_the_results": {"notes": ["Through its 6 Cl, Tl shares edges with 2 Tl and 2 Ir. Through its 6 Cl, Ir shares edges with 4 Tl. That count leaves out K.", "The crystal's strongest bonds, judged by their lengths, formed layers before its relaxation, and now form a three-dimensional network. A bond that joins them, K–Cl, has shortened from 4.19 to 3.68 Å.", "No lower state came from starting with parallel or opposed spins.", "In our runs, under 1% of the halogen-rich crystals that began from a measured structure were metals without moments. So the real crystal may distort, split its valences or take moments, and have a gap, though HSE06 seldom opened one in such a metal's own structure."], "on_the_method": {"known_error": "On compounds with a large volume per atom in our tests, it missed measured formation enthalpies by 0.06 eV per atom and volumes by 1.7% on average. Its competing phases and elements may have used any of our builds. Put on one zero, their energies agreed within 0.13 meV per atom in nine of ten, but about one magnetic run in fifty ended in another state."}}, "run_times": {"relaxation_and_ground_state": ["The learned potential PET-MAD, first guess at the structure, which DFT may not use (12 atoms): 9 s on 4 vCPUs (Intel Xeon).", "Our DFT code, r²SCAN+rVV10 single point, 6 runs (12 atoms): from 14 s (60 k-points, light settings) to 27 s (32 k-points, spin-polarised) on 4 vCPUs (Intel Xeon), summing to 1.8 min.", "Our DFT code, r²SCAN+rVV10 single point, 8 runs (spin-polarised, light settings): from 4 s (12 atoms, 60 k-points) to 18 s (24 atoms, 36 k-points) on 16 vCPUs, summing to 75 s.", "Our DFT code, r²SCAN+rVV10 relaxation, 2 runs (12 atoms): 15 s (280 k-points, 2 steps) and 47 s (120 k-points, 8 steps) on 16 vCPUs (Intel Xeon).", "Our DFT code, r²SCAN+rVV10 single point with band energies (12 atoms, 144 k-points, bands at 240 k-points): 8 s on 16 vCPUs (AMD EPYC).", "Our DFT code, r²SCAN+rVV10 single point with density of states (12 atoms, 60 k-points, 480-point k-mesh for the density of states): 8 s on 16 vCPUs (Intel Xeon).", "Our DFT code, r²SCAN+rVV10+SOC single point with density of states (12 atoms, 60 k-points, 480-point k-mesh for the density of states): 80 s on 16 vCPUs (AMD EPYC).", "Together these used 70 vCPU-minutes."]}}